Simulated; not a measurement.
{"subject": "a clean grain boundary", "material": "Ti (hcp)", "boundary": "(31-41) twin boundary", "method": "Plane-wave PAW DFT in our DFT code, at 0 K, without vibrations or spin–orbit coupling. The cell is a periodic bicrystal of 76 atoms, with two equivalent boundaries about 13 Å apart. r²SCAN relaxed its atoms (to 0.01 eV/Å, from a shaken start in place of the program's test for saddles) and its third vector, with the other two held at r²SCAN's bulk lattice. The boundary's energy is the bicrystal's excess over the perfect crystal, on the same k-points in the plane. The work of separation is the energy to part one boundary into two faces in the same repeat, so it has no plastic work and no larger reconstruction. The faces are as the cut leaves them, and may keep part of the boundary. r²SCAN relaxed the faces on a coarser mesh, and their energy is on the bicrystal's. The values in PBEsol and RPBE are single points on r²SCAN's structures, scaled evenly to each method's own bulk volume. The bicrystal's mesh has 64 k-points, a Gaussian smearing of 0.15 eV is extrapolated to none, and the smooth cutoff's middle is 450 eV in r²SCAN, 450 eV in PBEsol and 450 eV in RPBE. The search for lower electronic states was on for these energies.", "search": "Potentials only proposed the structures. 6,971 trials, many with annealing, varied the grains' slide and the boundary's number of atoms, in repeats of up to 2 coincidence cells. Most ran on the learned potential NEP89, and the learned potential PET-MAD ranked the best. The first two searches, which were independent, did not end on the same energy. r²SCAN relaxed 4 candidates, and this is the lowest that ended soundly, or the simplest within 0.003 J/m² plus 0.7% of it. The cut is the weakest that the potential found among 64 flat and wavy ones, with the two weakest compared in r²SCAN.", "lab_check": "This sort missed its lab check, of clean boundaries in metals. The median of three of our higher-energy boundaries stood for a polycrystal. The energies were measured hot, and ours are at 0 K. Works of separation are unchecked.", "our_tests": "These are of samples from all our crystals. Of 62 boundaries searched again, about three times as long and from other seeds, 4 fell by 3 to 5% in energy and no other by over 1%. In 30, grains 1.7 times as thick changed the energy by 1.3% on average (at most 6.5%), and the excess volume by 0.03 Å (10% of its mean). Relaxing 13 again, with no symmetry and the program's own tolerances and test for saddles, left 12 within 0.5%, while one grain of the other transformed. On six, VASP's r²SCAN was within 3% of our DFT code's in the work of separation, and in the energy within 4%, or 0.003 J/m² for a twin of 0.02.", "doubts": ["In our r²SCAN single points the ω phase lies about 15 meV an atom below hcp, so an ω-like core would be favoured.", "Some of these results are doubtful; see the notes after them."], "geometry": {"relation": "The upper grain is the lower one turned by 180° about the boundary's normal.", "disorientation_deg": 33, "lower_grain's_directions": {"x": "[-12-1-3]"}, "r²SCAN_lattice_constants_A": [2.936, 2.936, 4.638], "in_series": ["twins by 180° about the boundary's normal"]}, "boundary_energy_J_m2": {"r²SCAN": 0.569, "PBEsol": 0.554, "RPBE": 0.579}, "work_of_separation_J_m2": {"r²SCAN": 3.65, "PBEsol": 3.92, "RPBE": 3.18}, "agreement": "The methods agree on the sign of the boundary's energy, and span 4% of r²SCAN's value. The methods agree on the sign of the work of separation, and span 20% of r²SCAN's value.", "r²SCAN_plain_faces": {"about": "r²SCAN relaxed the perfect crystal's slab, 14 Å thick or more and in its smallest repeat, at the flat cut on this plane that the potential found weakest. Where the grains' planes differ, it's the mean of their two slabs. The work to those faces is the work of that cleaving less the boundary's energy.", "work_of_cleaving_the_perfect_crystal_J_m2": 4.19, "work_of_separation_to_those_faces_J_m2": 3.62}, "r²SCAN_form": {"about": "A bond joins atoms within 3.52 Å. An atom is disturbed if its nearest shells, of twelve or more atoms, lie, as a root mean square, over a tenth of the shortest bond from their places in either grain. A hole's radius is the distance from its middle to the nearest nucleus. Counts are for one boundary.", "excess_volume_A3_per_A2": 0.1, "repeat_in_coincidence_cells": 1, "repeat's_area_A2": 49.7, "the_boundary's_plane_is": "a glide plane", "disturbed_atoms_per_nm2": 48.3, "net_bonds_missing_per_nm2": -8.1, "bonds_cut_in_separation_per_nm2": 50.3, "shortest_distances_A": {"bicrystal": {"Ti–Ti": 2.55}, "bulk": {"Ti–Ti": 2.87}}, "roomiest_hole's_radius_A": {"bicrystal": 2.04, "bulk": 2.05}}, "r²SCAN_sites": {"about": "The 12 most disturbed of the boundary's unlike sites, and then the bulk's.", "columns": ["element", "height_over_the_boundary_A", "in_each_repeat", "bonds", "shortest_bond_A", "mean_bond_A", "voronoi_volume_A3", "moment_muB"], "rows": [["Ti", 0.17, 2, 11, 2.63, 2.83, 16.2, -0.06], ["Ti", 0.29, 2, 13, 2.71, 3.0, 17.9, 0.17], ["Ti", 1.11, 2, 11, 2.55, 2.86, 16.7, -0.04], ["Ti", 1.14, 2, 14, 2.78, 3.05, 18.4, -0.19], ["Ti", 2.34, 2, 12, 2.63, 2.95, 17.4, 0.03], ["Ti", 1.32, 2, 13, 2.56, 3.0, 17.4, -0.3], ["Ti", 2.63, 2, 13, 2.69, 3.0, 17.8, -0.03], ["Ti", 1.95, 2, 13, 2.71, 2.99, 18.2, -0.22], ["Ti", 3.53, 2, 12, 2.8, 2.95, 17.7, -0.07], ["Ti", 2.97, 2, 12, 2.7, 2.93, 17.5, 0.07], ["Ti", 3.63, 2, 12, 2.69, 2.94, 17.4, 0.1], ["Ti", 4.42, 2, 12, 2.73, 2.91, 17.0, 0.01], ["Ti", "bulk", null, 12, 2.87, 2.9, 17.3, 0.0]]}, "r²SCAN_other_forms": [{"repeat_in_coincidence_cells": 1, "boundary_energy_J_m2": 0.587, "excess_volume_A3_per_A2": 0.09}, {"repeat_in_coincidence_cells": 1, "boundary_energy_J_m2": 0.605, "excess_volume_A3_per_A2": 0.19}], "r²SCAN_structure": {"about": "The relaxed bicrystal, in Cartesian Å. One boundary lies at z = 13.31, and the other at about 0.", "cell": [[5.489, 0.0, 0.0], [0.006, 9.047, 0.0], [0.0, 0.0, 26.684]], "atoms": ["Ti 3.47 8.32 0.14", "Ti 4.98 1.52 0.26", "Ti 0.93 7.99 1.08", "Ti 2.26 1.58 1.11", "Ti 1.12 4.25 1.28", "Ti 2.95 6.14 1.92", "Ti 4.15 3.39 2.31", "Ti 4.34 8.97 2.60", "Ti 0.16 6.19 2.94", "Ti 0.68 1.85 3.50", "Ti 1.82 8.28 3.60", "Ti 2.07 4.33 4.00", "Ti 3.41 1.77 4.39", "Ti 3.70 6.71 4.87", "Ti 4.87 4.11 4.89", "Ti 5.27 8.98 5.46", "Ti 1.00 6.38 5.71", "Ti 1.34 2.48 6.18", "Ti 2.50 8.88 6.36", "Ti 2.98 4.68 6.92", "Ti 4.15 2.04 7.10", "Ti 4.48 7.19 7.57", "Ti 0.21 4.58 7.82", "Ti 0.61 0.41 8.39", "Ti 1.78 6.85 8.41", "Ti 2.07 2.75 8.90", "Ti 3.41 0.20 9.28", "Ti 3.67 5.28 9.68", "Ti 4.81 2.67 9.79", "Ti 5.32 7.38 10.33", "Ti 1.15 4.61 10.68", "Ti 1.33 1.12 10.98", "Ti 2.53 7.42 11.34", "Ti 4.36 0.26 12.01", "Ti 3.21 2.94 12.16", "Ti 4.57 5.58 12.20", "Ti 0.50 3.01 13.01", "Ti 2.04 5.24 13.15", "Ti 2.03 0.73 13.49", "Ti 0.52 7.53 13.60", "Ti 4.57 1.05 14.42", "Ti 3.24 7.47 14.45", "Ti 4.38 4.79 14.63", "Ti 2.54 2.91 15.26", "Ti 1.35 5.66 15.65", "Ti 1.15 0.08 15.94", "Ti 5.34 2.86 16.28", "Ti 4.82 7.20 16.84", "Ti 3.68 0.76 16.94", "Ti 3.43 4.72 17.34", "Ti 2.09 7.28 17.73", "Ti 1.79 2.34 18.22", "Ti 0.63 4.94 18.23", "Ti 0.23 0.06 18.80", "Ti 4.49 2.67 19.05", "Ti 4.16 6.57 19.52", "Ti 2.99 0.16 19.70", "Ti 2.52 4.36 20.26", "Ti 1.35 7.01 20.45", "Ti 1.01 1.86 20.91", "Ti 5.28 4.47 21.16", "Ti 4.88 8.64 21.73", "Ti 3.71 2.19 21.75", "Ti 3.42 6.29 22.24", "Ti 2.09 8.85 22.62", "Ti 1.82 3.77 23.02", "Ti 0.69 6.38 23.13", "Ti 0.18 1.66 23.67", "Ti 4.35 4.43 24.03", "Ti 4.17 7.93 24.32", "Ti 2.97 1.63 24.68", "Ti 1.14 8.79 25.35", "Ti 2.28 6.11 25.50", "Ti 0.93 3.46 25.54", "Ti 5.00 6.04 26.35", "Ti 3.46 3.81 26.50"]}, "notes_on_the_results": {"doubts": ["With all its atoms free, the cleaved cell's thin grains or its second boundary changed, and r²SCAN's work of separation was 3.62 J/m². So the half of it around that boundary was held, which can leave the work a few per cent high.", "On the final mesh the cleaved cell has a force of 0.2 eV/Å left, counting its held atoms.", "The grains are distorted even in their middles (an atom's neighbours lie up to 0.21 Å from their places), so the two boundaries interact. ", "Its other forms may differ from it only in their grains' thickness.", "63% of the cell's atoms fit neither grain, so this is a wide layer, perhaps of another phase, whose energy needn't be a sharp boundary's and may depend on the cell.", "In r²SCAN the bicrystal is spin-polarised.", "In r²SCAN, PBEsol and RPBE the cleaved cell is spin-polarised."]}, "run_times": ["search for the boundary's low forms, on the learned potential NEP89 (in LAMMPS) and the learned potential PET-MAD, 4 runs: 702 to 1,040 s each on 16 vCPUs (AMD EPYC, Intel Xeon).", "r²SCAN relaxation of the bulk, in our DFT code (2 atoms): 21 s on 16 vCPUs (AMD EPYC).", "r²SCAN relaxation of one form of the boundary, with single points of it and of the perfect crystal, in our DFT code, 3 runs (72 to 76 atoms): 542 to 863 s each on 16 vCPUs (AMD EPYC 9755, Intel Xeon).", "r²SCAN relaxation of one form of the boundary, with single points of it and of the perfect crystal, in our DFT code (76 atoms): 17 s on one H100.", "r²SCAN single points of the bicrystal and the perfect crystal, in our DFT code (76 atoms): 5,669 s on 16 vCPUs (Intel Xeon).", "search for the weakest cut, on the learned potential PET-MAD, 2 runs (76 atoms): 93 to 128 s each on 16 vCPUs (AMD EPYC, Intel Xeon).", "r²SCAN relaxation and single point of the cleaved cell, in our DFT code (76 atoms): 10,638 s on 16 vCPUs (Intel Xeon).", "r²SCAN relaxation and single point of the cleaved cell, in our DFT code, in which at least one calculation stopped for want of memory (76 atoms): 7,362 s on 16 vCPUs (Intel Xeon).", "r²SCAN relaxation and single point of the cleaved cell, in our DFT code, 4 runs (42 to 76 atoms): 106 to 335 s each on one H100.", "PBEsol relaxation of the bulk, in our DFT code (2 atoms): 16 s on 16 vCPUs (AMD EPYC).", "PBEsol single points of the bicrystal and the perfect crystal, in our DFT code (76 atoms): 35 s on one H100.", "PBEsol single point of the cleaved cell, in our DFT code (76 atoms): 49 s on one H100.", "RPBE relaxation of the bulk, in our DFT code (2 atoms): 20 s on 16 vCPUs (AMD EPYC).", "RPBE single points of the bicrystal and the perfect crystal, in our DFT code (76 atoms): 36 s on one H100.", "RPBE single point of the cleaved cell, in our DFT code (76 atoms): 79 s on one H100.", "r²SCAN single points of the bicrystal and the perfect crystal, in our DFT code, 2 runs (72 to 76 atoms): 107 to 114 s each on one H100.", "search for the perfect crystal's weakest flat cut, on the learned potential PET-MAD (42 atoms): 27 s on 8 vCPUs (AMD EPYC)."]}